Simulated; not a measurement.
{"formula": "Ba2SmInTe5", "space_group": "Cmc2_1", "property": "the band gap in LAK, TASK, mTASK or HLE17, semilocal stand-ins for a hybrid", "method": {"name": "a meta-GGA made for gaps, starting from the crystal as relaxed in r²SCAN+rVV10", "program": "VASP 6.6.1", "settings": {"functional": "HLE17"}, "run_in": "HLE17", "in_general": "Each meta-GGA is self-consistent on the ground state's structure and magnetic order, without spin–orbit coupling. Against measured gaps, our mean signed errors for s–p semiconductors and for insulators over 4.5 eV were: TASK +0.1 and −0.5 eV, mTASK +0.4 and +0.5, LAK −0.2 and −2.4, HLE17 −0.3 and −1.7, and r²SCAN −0.6 and −2.5. All were low for oxides with empty d shells, and TASK averaged −0.7 in oxides and fluorides. VASP gives the levels, and our own scripts find the band edges. Any check in GPAW calls Libxc through a wrapper of our own for LAK and HLE17, and makes some of its PAW files afresh.", "caveats": ["HLE17's authors scaled its exchange and correlation empirically, partly to match semiconductors' measured band gaps, and this crystal may have been among those used.", "Our PAW files hold the 4f electrons of Sm in the core, as those of a trivalent ion, so its 4f moments and levels are left out unless a method treats that shell by name."]}, "values": {"band_gap_in_HLE17_in_eV": 0.98, "excess_of_the_least_direct_gap_over_the_band_gap_in_HLE17_in_eV": 0}, "structure": {"cell": {"a": 4.571, "b": 20.313, "c": 14.19}, "sites": [["Ba", "4a", 0, 0.1186, 0], ["Ba", "4a", 0, 0.1292, 0.3657], ["Sm", "4a", 0, 0.2091, 0.6646], ["In", "4a", 0, 0.4437, 0.2482], ["Te", "4a", 0, 0.0474, 0.6315], ["Te", "4a", 0, 0.2923, 0.018], ["Te", "4a", 0, 0.3107, 0.3204], ["Te", "4a", 0, 0.358, 0.6808], ["Te", "4a", 0, 0.4959, 0.9205]], "relaxed_in": "r²SCAN+rVV10", "starting_structure": "a measured one from the Crystallography Open Database"}, "notes_on_the_results": {"notes": ["Band gap in HLE17, by VASP, on the structure that r²SCAN+rVV10 gave: 0.98 eV, direct, at Γ.", "Band gap in r²SCAN+rVV10 itself, by our DFT code in the ground state: 1.01 eV, direct, at Γ."]}, "run_times": {"this_calculation": ["VASP, HLE17 ground state and band-edge search (18 atoms, 20 k-points): 23 min on 16 vCPUs (AMD EPYC)."]}}